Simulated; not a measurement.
{"formula": "CeFe2GeO6", "space_group": "C2/m", "property": "magnetic ordering temperature, exchange couplings and magnons", "method": {"name": "r²SCAN+U (U = 1 eV on Ce and 2.5 eV on Fe) fit to collinear orders' energies, with a classical Monte Carlo", "program": "The DFT code and UppASD 6.0.2", "known_error": "On oxides and fluorides with a U it was mostly too low, and came within a quarter of the measured ordering temperature for 7 of 9 in our first test but only 1 of 11 in a second, where it gave 0.1 to 2 times the measured one, and it was far too high for a ferromagnetic iodide."}, "notes": ["The couplings are from the energies of collinear orders, with the relaxed crystal held. 19 runs were made, in cells of up to 20 atoms. The k-meshes have 40 to 75 points.", "The magnons are from linear spin-wave theory without anisotropy.", "The Curie–Weiss temperature is much rougher than an ordering temperature, and can have the wrong sign where couplings compete.", "A coupling's neighbours are the number of such pairs that an atom of its first site has, on average.", "With the same couplings, quantum spins S would have mean-field and Curie–Weiss temperatures (S + 1)/S times as large as these classical ones.", "With a U the couplings and magnons may still be too strong. Classical spins order too low, which can hide that in the temperature.", "The remaining notes are on the crystal's structure and ground state.", "In our tests on oxides, the gap in r²SCAN with a U missed measured ones by 0.5 eV on average, and was about as often too wide as too narrow.", "r²SCAN+U can choose the wrong magnetic order, or give one to a crystal that really has none."], "values": {"neel_temperature_K": 28, "mean_field_temperature_K": 46, "curie_weiss_temperature_K": -63, "model_keeps_the_order": true, "magnon_bandwidth_meV": 6.4, "fastest_magnon_speed_km_per_s": 2.8, "slowest_magnon_speed_km_per_s": 1.5, "mean_spins_with_what_they_induce_μB": {"Fe": 4.0}, "chief_couplings": [{"pair": "Fe–Fe", "distance_Å": 3.59, "neighbours": 2, "spins": "opposed", "J_meV": -1.47}, {"pair": "Fe–Fe", "distance_Å": 3.82, "neighbours": 1, "spins": "parallel", "J_meV": 0.33}, {"pair": "Fe–Fe", "distance_Å": 4.07, "neighbours": 1, "spins": "parallel", "J_meV": -0.52}, {"pair": "Fe–Fe", "distance_Å": 4.15, "neighbours": 2, "spins": "opposed", "J_meV": -4.2}, {"pair": "Fe–Fe", "distance_Å": 5.22, "neighbours": 2, "spins": "parallel", "J_meV": -0.52}, {"pair": "Fe–Fe", "distance_Å": 5.46, "neighbours": 4, "spins": "opposed", "J_meV": -0.46}, {"pair": "Fe–Fe", "distance_Å": 5.55, "neighbours": 4, "spins": "opposed", "J_meV": -0.23}, {"pair": "Fe–Fe", "distance_Å": 5.68, "neighbours": 2, "spins": "parallel", "J_meV": -0.3}, {"pair": "Fe–Fe", "distance_Å": 6.05, "neighbours": 1, "spins": "parallel", "J_meV": -0.55}, {"pair": "Fe–Fe", "distance_Å": 6.36, "neighbours": 1, "spins": "parallel", "J_meV": 0.19}]}, "structure": {"cell": {"a": 9.33, "b": 5.679, "c": 5.223, "beta": 122.71}, "sites": [["Ce", "2a", 0, 0, 0], ["Fe", "4i", 0.2586, 0, 0.7188], ["Ge", "2d", 0, 0.5, 0.5], ["O", "4i", 0.2767, 0, 0.1064], ["O", "8j", 0.0857, 0.2695, 0.361]], "relaxed_in": "r²SCAN+U (U = 1 eV on Ce and 2.5 eV on Fe)", "starting_structure": "a calculated one from the Alexandria database"}, "ground_state": {"method": "r²SCAN+U", "program": "dft", "energy_above_hull_meV_per_atom": 216, "magnetic_order": "antiferromagnetic"}, "notes_on_the_results": {"notes": ["They are fitted to E = −Σ J e·e over pairs of unit vectors, so a positive J favours parallel spins. There are 10 couplings, out to 6.4 Å, which take in those of longer bonds. The fit misses the energies by 0.01 meV per spin, where those energies span 14 meV per spin.", "All of one atom's couplings add up to: Fe +11.9 meV. In such a sum each counts as positive where it favours this order. In the model, parallel spins lie 14 meV per spin above this order, with the structure held.", "In the model this order is stable against every small turn, so no spiral, canting or other order lies lower."]}, "run_times": {"this_property": ["r²SCAN+U single point, 13 runs (spin-polarised): from 41 s (10 atoms, 75 k-points) to 2.4 min (20 atoms, 48 k-points) on 4 vCPUs (Intel Xeon), summing to 22 min.", "r²SCAN+U single point, 6 runs (20 atoms, 40 k-points, spin-polarised): 14 to 35 s each on 16 vCPUs, summing to 2.3 min.", "UppASD, classical Heisenberg Monte Carlo temperature scan with the model's ground state and spin waves (4 spins and 40 couplings per cell, supercells of some thousands of spins): 40 s on 16 vCPUs (AMD EPYC).", "Together these used 2.3 vCPU-hours."]}}